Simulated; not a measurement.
{"formula": "Ca3Si2P4", "space_group": "P2_1/c", "property": "Seebeck coefficient against doping and temperature", "of": {"carriers": "holes"}, "method": {"name": "Boltzmann equation at a constant relaxation time, on HSE06's bands with spin–orbit coupling, as our own script fitted them to its levels and r²SCAN's", "program": "The DFT code and BoltzTraP2 26.3.1", "known_error": "In our only tests with gaps over 1 eV in r²SCAN, on three oxides and TiCoSb, whose gaps reach 2.2 eV, it fell short of all 14 measured coefficients, typically by a third. Our checks add no k-points between the lines that a note describes, so a value can occasionally be off by several times what they show, above all where many bands cross near an edge, as in a supercell."}, "notes": ["Each mass is that of one parabolic band with as many holes and the same conductivity or Seebeck coefficient.", "The values without an axis are for grains of all orientations side by side. In so low a symmetry the axes are the conductivity's principal ones, which are found anew at each doping and temperature.", "While one sign of carrier conducts, the coefficient depends on how the relaxation time changes with energy, and not on its length. The second set of values has scattering in proportion to the density of states, which in doped crystals missed measurements by more, nearly always falling short, and sometimes had the wrong sign.", "The highest power factor is sought among the dopings of 10¹⁷ to 10²¹ per cm³ that give the coefficient the carriers' own sign, and leave the Fermi level within 0.5 eV of the gap.", "Doping only moves the Fermi level in the static crystal's bands, which is crude at 10²¹ per cm³. Phonon drag and polarons are left out, and whether the crystal can be so doped or so heated isn't calculated.", "The remaining notes are on the crystal's structure and ground state.", "The gap in r²SCAN is typically 20 to 30% too narrow, by our tests."], "values": {"net_doping_per_cm3": [1e+18, 1e+19, 1e+20, 1e+21], "seebeck_coefficient_microvolt_per_K": {"300 K": [452, 257, 92, 31], "600 K": [539, 342, 159, 60], "900 K": [599, 402, 214, 87]}, "seebeck_coefficient_with_scattering_by_density_of_states_microvolt_per_K": {"300 K": [410, 216, 57, -38], "600 K": [487, 290, 105, -31], "900 K": [535, 337, 145, -11]}, "seebeck_coefficient_by_axis_microvolt_per_K": {"best conducting": {"300 K": [448, 253, 88, 49], "600 K": [531, 334, 148, 88], "900 K": [582, 384, 194, 116]}, "second": {"300 K": [444, 250, 85, null], "600 K": [529, 333, 154, null], "900 K": [601, 406, 234, null]}, "third": {"300 K": [475, 279, 107, 27], "600 K": [568, 370, 180, 52], "900 K": [621, 422, 218, 81]}}, "conductivity_over_relaxation_time_1e18_per_ohm_m_s": {"300 K": [0.04, 0.4, 3.7, 19], "600 K": [0.036, 0.36, 3.3, 18], "900 K": [0.03, 0.3, 2.8, 17]}, "conductivity_over_relaxation_time_by_axis_1e18_per_ohm_m_s": {"best conducting": {"300 K": [0.053, 0.52, 4.7, 26], "600 K": [0.045, 0.45, 4.1, 25], "900 K": [0.036, 0.36, 3.2, 23]}, "second": {"300 K": [0.044, 0.43, 3.8, null], "600 K": [0.037, 0.36, 3.3, null], "900 K": [0.03, 0.3, 2.8, null]}, "third": {"300 K": [0.024, 0.24, 2.8, 15], "600 K": [0.026, 0.27, 2.7, 14], "900 K": [0.025, 0.25, 2.4, 13]}}, "undoped_seebeck_coefficient_microvolt_per_K": {"900 K": -273}, "undoped_seebeck_coefficient_with_scattering_by_density_of_states_microvolt_per_K": {"900 K": 106}, "undoped_seebeck_coefficient_by_axis_microvolt_per_K": {"best conducting": {"900 K": -510}, "second": {"900 K": -296}, "third": {"900 K": null}}, "undoped_conductivity_over_relaxation_time_1e18_per_ohm_m_s": {"900 K": 0.00063}, "undoped_conductivity_over_relaxation_time_by_axis_1e18_per_ohm_m_s": {"best conducting": {"900 K": 0.00083}, "second": {"900 K": 0.00057}, "third": {"900 K": 0.00048}}, "undoped_carriers_of_each_sign_per_cm3": {"900 K": 7900000000000000.0}, "fermi_level_below_the_valence_band_top_eV": {"300 K": [-0.07, -0.01, 0.1, 0.36], "600 K": [-0.2, -0.08, 0.07, 0.34], "900 K": [-0.36, -0.18, 0.02, 0.3]}, "conductivity_mass_in_electron_masses": {"300 K": [0.7, 0.71, 0.75, 1.5], "600 K": [0.78, 0.78, 0.84, 1.5], "900 K": [0.93, 0.93, 1.0, 1.7]}, "seebeck_mass_in_electron_masses": {"300 K": [0.72, 0.72, 0.7, 1.0], "600 K": [0.71, 0.71, 0.71, 1.0], "900 K": [0.76, 0.76, 0.78, 1.0]}, "highest_power_factor_over_relaxation_time_1e10_W_per_m_K2_s": {"300 K": 3.5, "600 K": 8.5, "900 K": 14}, "doping_at_that_power_factor_per_cm3": {"300 K": 4e+19, "600 K": 1e+20, "900 K": 3e+20}, "seebeck_coefficient_at_that_power_factor_microvolt_per_K": {"300 K": 145, "600 K": 151, "900 K": 148}, "gap_of_these_bands_eV": 1.52}, "structure": {"cell": {"a": 7.092, "b": 17.241, "c": 6.931, "beta": 111.77}, "sites": [["Ca", "4e", 0.2168, 0.1837, 0.012], ["Ca", "4e", 0.256, 0.0623, 0.5117], ["Ca", "4e", 0.2613, 0.5581, 0.5046], ["Si", "4e", 0.212, 0.6282, 0.0287], ["Si", "4e", 0.316, 0.7416, 0.9145], ["P", "4e", 0.0102, 0.5615, 0.7563], ["P", "4e", 0.0453, 0.686, 0.2216], ["P", "4e", 0.4927, 0.5681, 0.2389], ["P", "4e", 0.4992, 0.6994, 0.7234]], "relaxed_in": "r²SCAN", "starting_structure": "a calculated one from the Materials Project"}, "ground_state": {"method": "r²SCAN", "program": "dft", "energy_above_hull_meV_per_atom": 0, "magnetic_order": "none"}, "notes_on_the_results": {"notes": ["The bands are r²SCAN's, corrected by a fit to HSE06's own levels at 35 k-points. Near the edges the fit misses a point that is left out of it by about 2 meV, on average.", "The bands have a gap of 1.52 eV, against a gap of 1.14 eV in r²SCAN with spin–orbit coupling.", "The sums count the calculated bands' states within 1.2 eV of the band edges, with BoltzTraP2's limit on the Fermi function's argument (fd._FD_XMAX) set to 60. For the second set, our script finds the mean squared velocity at each energy in bins of 0.005 meV, on up to eight randomly shifted k-meshes.", "BoltzTraP2 interpolated the bands from 970 k-points that symmetry leaves distinct, and misses further points near the edges by about 2 meV. The crystal's lattice planes lie up to 17.2 Å apart, so each k-point near a band edge was put on a line of 16 across the zone, at right angles to those planes. As a check, the sums were repeated with lines of half as many, and with a Fourier series that is smoother from one line to the next, each time with other random shifts. That changes the given tables of Seebeck coefficients and conductivities by 4% or less, with a coefficient's size taken as at least 86 μV/K and at most 500. Any that it changes by over 5%, or doesn't give, is null, as is an axis's coefficient wherever its conductivity is. So is any mass or power factor that rests on one, or itself changes by over 10%, or whose best doping isn't settled.", "The undoped values hang on the gap, and the coefficient above all on the assumption that electrons and holes have the same relaxation time. At 900 K the two sets disagree even in its sign, so the bands alone don't settle it. At 900 K they hold only for a perfect crystal, since a real one's defects can outnumber so few carriers. At 300 and 600 K so few carriers cross the gap that they aren't given."]}, "run_times": {"this_property": ["r²SCAN+SOC single point with band energies, 10 runs (36 atoms, 12 k-points): from 17 s (bands at 5 k-points) to 6.2 min (bands at 56 k-points) on 16 vCPUs, summing to 23 min.", "Gaussian-process model of a hybrid's correction to the bands, 3 runs: 3 to 4 s each on 4 vCPUs (AMD EPYC), summing to 11 s.", "HSE06+SOC single point with band energies, 5 runs (36 atoms, 9 k-points, bands at 6 k-points, light settings): 3.7 to 5.8 min each on 32 vCPUs (Intel Xeon), summing to 24 min.", "r²SCAN+SOC single point with band energies, 10 runs (36 atoms, 12 k-points, bands at 64 k-points): 2.0 to 15 min each on 16 vCPUs (Intel Xeon), summing to 63 min.", "BoltzTraP2, band interpolation and Boltzmann transport, 3 runs (36 atoms, 20 bands): from 23 s (515 irreducible k-points) to 35 s (970 irreducible k-points) on 4 vCPUs (AMD EPYC), summing to 92 s.", "Together these used 36 vCPU-hours."]}}